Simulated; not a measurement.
{"formula": "Nb3Cr8Al", "space_group": "R3m", "property": "Bader charges", "method": {"name": "r²SCAN, with Bader's analysis of the density", "program": "our DFT code", "known_error": "In our tests on over 100 crystals, our DFT code's and VASP's mean charges of an element differed by 0.01 e in the median, and by about 0.3 e at most, in perchlorates, where our DFT code's match a calculation with all the electrons."}, "notes": ["Sites are numbered by element in the order of the structure's list, and are given only where an element's atoms differ by 0.05 e or more.", "A Bader charge is not an oxidation state: in a salt it's usually smaller, and in an alloy it also counts how the atoms share the space.", "Our own script averages the atoms' charges, and gives any maximum of the density on a bond between two like atoms of a non-metal or metalloid to those atoms.", "Electrons between the atoms, as in an electride, count as an atom's unless the density has a maximum there.", "The remaining notes are on the crystal's structure and ground state.", "r²SCAN puts the magnetic metals Cr, Fe and Co too low in energy beside many of their compounds, so one that has been made can seem unstable, most of all where that element is among its competing phases."], "structure": {"cell": {"a": 4.849, "c": 23.775}, "sites": [["Nb", "3a", 0, 0, 0], ["Nb", "3a", 0, 0, 0.1264], ["Nb", "3a", 0, 0, 0.503], ["Cr", "3a", 0, 0, 0.314], ["Cr", "3a", 0, 0, 0.8137], ["Cr", "9b", 0.1664, 0.8336, 0.8979], ["Cr", "9b", 0.1675, 0.8325, 0.3962], ["Al", "3a", 0, 0, 0.6263]], "relaxed_in": "r²SCAN", "starting_structure": "a calculated one from the Materials Project"}, "values": {"mean_charges_e": {"Nb": 0.76, "Cr": -0.4, "Al": 0.91}, "charges_of_unlike_sites_e": {"Nb1": 0.72, "Nb2": 0.8, "Nb3": 0.74, "Cr1": -0.43, "Cr2": -0.36, "Cr3": -0.41, "Cr4": -0.39}, "mean_basin_volumes_Å3": {"Nb": 14.8, "Cr": 13.3, "Al": 10.5}}, "ground_state": {"method": "r²SCAN", "program": "our DFT code", "energy_above_hull_meV_per_atom": 195, "magnetic_order": "none"}, "run_times": {"this_property": ["Our DFT code, r²SCAN single point with Bader charges (12 atoms, 500 k-points): 58 s on 4 vCPUs (AMD EPYC)."]}}